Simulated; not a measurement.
{"formula": "Y6Fe2Al", "space_group": "Immm", "property": "Bader charges", "method": {"name": "r²SCAN, with Bader's analysis of the density", "program": "our DFT code", "known_error": "In our tests on over 100 crystals, our DFT code's and VASP's mean charges of an element differed by 0.01 e in the median, and by about 0.3 e at most, in perchlorates, where our DFT code's match a calculation with all the electrons."}, "notes": ["Sites are numbered by element in the order of the structure's list, and are given only where an element's atoms differ by 0.05 e or more.", "A Bader charge is not an oxidation state: in a salt it's usually smaller, and in an alloy it also counts how the atoms share the space.", "Our own script averages the atoms' charges, and gives any maximum of the density on a bond between two like atoms of a non-metal or metalloid to those atoms.", "Electrons between the atoms, as in an electride, count as an atom's unless the density has a maximum there.", "The remaining notes are on the crystal's structure and ground state.", "r²SCAN puts the magnetic metals Cr, Fe and Co too low in energy beside many of their compounds, so one that has been made can seem unstable, most of all where that element is among its competing phases.", "r²SCAN can give a metal moments that are too large, or that the real one lacks, and can choose the wrong order."], "caution": "The crystal's structure or ground state is in some doubt; see the notes after the results.", "values": {"mean_charges_e": {"Y": 1.04, "Fe": -1.93, "Al": -2.41}, "charges_of_unlike_sites_e": {"Y1": 0.8, "Y2": 1.13, "Y3": 1.2, "Fe1": -1.85, "Fe2": -2.01, "Al1": -2.46, "Al2": -2.36}, "mean_basin_volumes_Å3": {"Y": 22.1, "Fe": 28.7, "Al": 42.7}}, "structure": {"cell": {"a": 9.547, "b": 9.65, "c": 10.088}, "sites": [["Y", "8l", 0, 0.2968, 0.2347], ["Y", "8m", 0.2036, 0, 0.1841], ["Y", "8n", 0.2789, 0.3155, 0], ["Fe", "4g", 0, 0.1196, 0], ["Fe", "4i", 0, 0, 0.3912], ["Al", "2b", 0, 0.5, 0.5], ["Al", "2d", 0.5, 0, 0.5]], "relaxed_in": "r²SCAN", "starting_structure": "a calculated one from the Alexandria database"}, "ground_state": {"method": "r²SCAN", "program": "our DFT code", "energy_above_hull_meV_per_atom": 43, "magnetic_order": "antiferromagnetic", "kind_of_order_is_decided_in_this_method": false}, "notes_on_the_results": {"notes": ["The remaining notes are on the crystal's structure and ground state.", "The magnetic order is undecided, since the lowest states are too close to rank with confidence."]}, "run_times": {"this_property": ["Our DFT code, r²SCAN single point with Bader charges (36 atoms, 96 k-points, spin-polarised): 4.3 min on 16 vCPUs (AMD EPYC)."]}}